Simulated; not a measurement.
{"material": "amorphous SiO₂/largely crystalline HfO₂ with an oxide layer of 75% Mg and 25% Ga", "family": "dipole layers between amorphous silica and largely crystalline hafnia", "design": {"dopant": "Ga", "codopant": "Mg", "share": 75}, "added_cations_1e14_per_cm2": {"Ga": 1.81, "Mg": 5.44}, "method": "Learned potentials made this structure. NEP89 quenched the two films, and PET-MAD relaxed them, and then, with every mass set to 25 u, melted the middle of the stack at 5000 K, held it at 3200 K for 4.5 ps, cooled it to 1400 K in 9 ps and then to 100 K, and relaxed it. r²SCAN at 500 eV (PAW, Γ point, dipole correction) then relaxed it for up to 12 steps, towards 0.12 eV/Å. Atoms tagged 0 stayed where the potentials put them, and those tagged 2 moved as one body. The undoped stacks' and crystalline oxides' values were calculated beforehand in the DFT code, with the same PAW files. A threshold shift is the vacuum step of a blank, which is the same stack with a layer of HfO₂, less this stack's.", "check_against_measurements": "This method missed its check: for six elements, differences between mean shifts were 0.32 V off, where 0.25 was allowed and predicting no change gives 0.44. That supports a large change's direction, and not its size. The other quantities are unchecked. No measured shift was compared for Ga.", "limits": "There is no silicon channel, gate metal or fixed charge, and the layer was put at the interface by hand. The potentials have no explicit long-range electrostatics. PET-MAD's energies favour large dipoles more than r²SCAN's do, so it probably exaggerates differences between layers. The slab's free faces can set its gap. The melt's height is fixed by an assumed volume for each oxide, which the added thickness mostly repeats.", "note": "This is one small glass. Its step scatters from glass to glass by 0.6 to 1.2 V, depending on the layer, so only the mean of many is a prediction. A state's shares are as the DFT code divides it among the atoms, and another division would give other shares.", "zero_of_the_shifts": "The blank only adds HfO₂ to HfO₂, which should shift nothing, yet its vacuum step lies 0.26 ± 0.05 V from that of the stack with no layer, for an unknown cause. So the zero of these shifts is unsure by about that much, and those from the blank were mostly more negative than the measured ones. This layer's mean shift is negative from the blank and positive from the stack with no layer, so the calculation doesn't show which way it moves a threshold.", "threshold_shift_of_all_cells_V": {"mean": -0.257, "standard_error": 0.077, "cells": 128, "mean_from_the_stack_with_no_layer": 0.007}, "r2SCAN": {"vacuum_step_hafnia_less_silica_eV": -0.356, "slab_gap_eV": 4.219, "highest_filled_state_shares": {"O": 0.95, "Si": 0.0, "Hf": 0.05, "Ga": 0.0, "Mg": 0.0}, "lowest_empty_state_shares": {"O": 0.67, "Si": 0.21, "Hf": 0.04, "Ga": 0.01, "Mg": 0.06}, "threshold_shift_V": -1.106, "largest_force_left_eV_per_angstrom": 0.116, "dopants": {"Ga": {"effective_coordination_number": 3.85, "oxygen_bond_angstrom": 1.839, "share_of_its_oxygens_on_Si": 0.25, "share_of_its_oxygens_on_Hf": 0.75}, "Mg": {"effective_coordination_number": 4.41, "oxygen_bond_angstrom": 2.071, "share_of_its_oxygens_on_Si": 0.57, "share_of_its_oxygens_on_Hf": 0.61}}, "Si_O_Si_bridges": 42, "oxygens_on_one_Si": 13, "O_O_bonds": 0}, "structure_from_the_learned_potentials": {"cell_angstrom": [10.5, 10.5, 28.0], "elements": "O Si O O O O O O O O O O O Si Si Si O O Si Si O O O O Si Si O Si Si O Si O Si O O O O Si O Si Si O O O Si O O O O O Si O O O O O O O Si O Si O Si O O Si Si Si Si O O O Hf O O Hf Hf O O O O O O O O O O O O Hf O O O Hf O Hf O O O O O O Hf O Hf O O Hf Hf Hf O O Hf O O O Hf Hf O O O O Hf O Hf Hf O Hf O Hf O Hf O O Hf Hf O O O Hf O O O Hf O Ga O O Mg Mg Mg Mg O O Ga O O O O Mg Mg", "tags": "01100111000100001100110111110001100100111000001010010110000111100011001111121122222111212221111211212221112211212222112211212122112221122211121211111111111111111", "positions_angstrom": [[9.02, 7.674, 5.988], [8.98, 8.564, 12.172], [3.793, 6.723, 10.474], [6.569, 7.898, 8.598], [5.704, 0.952, 7.64], [3.671, 9.802, 14.795], [5.133, 8.77, 11.165], [2.546, 1.896, 9.482], [7.184, 9.766, 6.05], [5.627, 4.313, 5.422], [6.888, 3.154, 7.306], [1.496, 3.102, 11.685], [9.786, 10.264, 5.948], [10.114, 6.482, 6.326], [3.222, 9.884, 6.268], [6.782, 3.162, 5.678], [2.27, 9.144, 12.588], [10.335, 9.346, 11.569], [4.653, 4.762, 6.688], [9.652, 3.538, 5.962], [6.138, 6.178, 10.502], [1.338, 7.27, 10.751], [3.261, 10.345, 7.82], [5.937, 2.631, 9.656], [5.059, 7.144, 11.391], [2.39, 6.446, 9.788], [1.944, 9.807, 10.046], [9.686, 5.786, 13.67], [9.175, 4.836, 8.584], [6.327, 1.685, 5.188], [5.993, 0.391, 6.116], [7.052, 10.135, 9.921], [1.348, 8.901, 11.267], [0.166, 2.249, 5.821], [3.303, 5.57, 6.263], [0.392, 2.232, 14.96], [5.41, 5.811, 7.653], [2.508, 6.942, 6.68], [5.646, 0.896, 11.698], [5.56, 2.463, 11.222], [7.774, 8.809, 9.302], [2.224, 7.022, 8.272], [3.272, 8.268, 6.188], [9.987, 6.098, 7.918], [8.67, 9.215, 6.478], [1.891, 0.118, 5.647], [8.493, 8.043, 10.514], [4.352, 3.371, 7.524], [3.452, 3.94, 14.418], [10.084, 5.055, 5.516], [0.534, 0.724, 6.35], [9.523, 4.539, 10.141], [1.067, 7.062, 5.968], [2.437, 1.211, 13.462], [6.598, 3.432, 11.985], [8.748, 9.251, 8.1], [8.274, 3.358, 5.106], [9.363, 3.619, 7.546], [5.638, 2.512, 8.113], [4.059, 3.12, 11.255], [6.278, 9.925, 11.328], [6.333, 9.672, 14.961], [2.33, 10.167, 13.92], [4.597, 10.316, 5.548], [0.81, 0.624, 7.98], [6.348, 6.304, 8.853], [2.612, 3.143, 10.529], [5.007, 10.148, 15.672], [2.168, 0.381, 8.87], [7.698, 5.417, 8.848], [7.318, 9.172, 12.357], [2.166, 4.766, 9.946], [1.816, 4.642, 18.766], [2.153, 0.877, 17.069], [3.308, 6.01, 18.759], [1.907, 0.768, 22.461], [1.879, 10.167, 18.657], [1.956, 3.46, 17.184], [3.656, 7.166, 22.892], [3.656, 9.974, 22.833], [7.154, 9.975, 22.841], [7.157, 1.917, 22.891], [3.656, 4.724, 22.838], [7.03, 3.872, 19.18], [8.994, 3.196, 17.206], [3.674, 8.853, 19.241], [8.896, 4.771, 20.885], [5.601, 6.727, 18.096], [8.905, 7.492, 21.077], [8.905, 0.77, 22.463], [5.404, 10.019, 20.88], [5.05, 1.136, 16.377], [0.516, 4.902, 13.248], [5.483, 10.236, 18.805], [0.19, 3.511, 19.314], [1.906, 6.018, 22.465], [9.84, 6.464, 15.085], [5.295, 6.765, 12.908], [8.895, 10.019, 20.879], [8.856, 0.621, 16.389], [7.154, 4.726, 22.846], [5.405, 4.77, 20.884], [5.407, 0.769, 22.465], [8.44, 1.718, 13.536], [5.266, 4.884, 18.795], [0.081, 8.858, 19.285], [3.656, 1.914, 22.891], [0.157, 3.355, 21.365], [1.778, 3.076, 13.795], [3.584, 2.233, 17.441], [1.904, 4.766, 20.883], [3.819, 0.886, 18.933], [3.658, 8.604, 21.362], [1.907, 2.24, 21.074], [5.406, 7.491, 21.08], [1.903, 10.015, 20.878], [3.655, 7.526, 17.527], [8.962, 4.48, 18.637], [0.154, 9.974, 22.831], [0.157, 7.166, 22.891], [4.996, 9.155, 17.048], [0.087, 0.747, 18.555], [0.157, 8.603, 21.361], [6.556, 3.531, 15.127], [7.156, 3.36, 21.368], [8.875, 10.25, 18.381], [7.158, 7.168, 22.894], [3.657, 3.355, 21.365], [9.382, 6.966, 12.516], [9.615, 0.614, 14.582], [0.158, 1.915, 22.89], [8.905, 6.021, 22.468], [5.408, 2.242, 21.079], [6.518, 6.685, 15.438], [7.199, 7.507, 17.121], [5.407, 6.02, 22.469], [8.906, 2.243, 21.077], [0.155, 4.725, 22.836], [8.207, 6.12, 17.871], [4.973, 4.999, 15.228], [3.684, 3.505, 19.23], [1.906, 7.489, 21.076], [4.888, 3.999, 17.011], [7.156, 8.609, 21.365], [8.426, 4.826, 13.173], [0.101, 7.608, 17.957], [7.177, 8.866, 18.969], [9.233, 8.543, 17.017], [0.505, 4.804, 11.313], [0.302, 2.192, 17.073], [7.772, 5.02, 11.246], [10.283, 8.311, 15.162], [7.1, 0.882, 18.372], [0.278, 5.87, 18.303], [7.54, 3.256, 13.656], [9.181, 9.184, 13.793], [1.755, 8.408, 17.379], [0.955, 9.894, 14.749], [3.789, 6.447, 15.905], [7.336, 2.19, 16.71], [6.417, 8.029, 13.972]]}, "structure_after_r2SCAN": {"cell_angstrom": [10.5, 10.5, 28.0], "elements": "O Si O O O O O O O O O O O Si Si Si O O Si Si O O O O Si Si O Si Si O Si O Si O O O O Si O Si Si O O O Si O O O O O Si O O O O O O O Si O Si O Si O O Si Si Si Si O O O Hf O O Hf Hf O O O O O O O O O O O O Hf O O O Hf O Hf O O O O O O Hf O Hf O O Hf Hf Hf O O Hf O O O Hf Hf O O O O Hf O Hf Hf O Hf O Hf O Hf O O Hf Hf O O O Hf O O O Hf O Ga O O Mg Mg Mg Mg O O Ga O O O O Mg Mg", "tags": "01100111000100001100110111110001100100111000001010010110000111100011001111121122222111212221111211212221112211212222112211212122112221122211121211111111111111111", "positions_angstrom": [[9.02, 7.674, 5.988], [8.851, 8.449, 12.124], [3.721, 6.694, 10.456], [6.569, 7.898, 8.598], [5.704, 0.952, 7.64], [3.354, 9.698, 14.712], [5.04, 8.775, 11.06], [2.532, 1.87, 9.488], [7.184, 9.766, 6.05], [5.627, 4.313, 5.422], [6.888, 3.154, 7.306], [1.37, 3.112, 11.607], [9.786, 10.264, 5.948], [10.114, 6.482, 6.326], [3.222, 9.884, 6.268], [6.782, 3.162, 5.678], [2.162, 9.084, 12.485], [10.224, 9.252, 11.566], [4.653, 4.762, 6.688], [9.652, 3.538, 5.962], [6.086, 6.187, 10.477], [1.237, 7.197, 10.703], [3.261, 10.345, 7.82], [5.902, 2.626, 9.65], [4.985, 7.155, 11.331], [2.34, 6.409, 9.76], [1.842, 9.76, 9.985], [9.55, 5.712, 13.679], [9.175, 4.836, 8.584], [6.327, 1.685, 5.188], [5.993, 0.391, 6.116], [7.025, 10.141, 9.896], [1.228, 8.842, 11.188], [0.166, 2.249, 5.821], [3.303, 5.57, 6.263], [0.039, 2.125, 14.742], [5.41, 5.811, 7.653], [2.508, 6.942, 6.68], [5.546, 0.89, 11.638], [5.478, 2.472, 11.2], [7.751, 8.817, 9.285], [2.224, 7.022, 8.272], [3.272, 8.268, 6.188], [9.987, 6.098, 7.918], [8.67, 9.215, 6.478], [1.891, 0.118, 5.647], [8.442, 7.99, 10.466], [4.352, 3.371, 7.524], [3.206, 3.861, 14.212], [10.084, 5.055, 5.516], [0.534, 0.724, 6.35], [9.51, 4.542, 10.138], [1.067, 7.062, 5.968], [2.264, 1.183, 13.332], [6.496, 3.469, 11.942], [8.748, 9.251, 8.1], [8.274, 3.358, 5.106], [9.363, 3.619, 7.546], [5.638, 2.512, 8.113], [3.98, 3.128, 11.228], [6.187, 9.925, 11.269], [6.052, 9.666, 14.749], [2.103, 10.145, 13.769], [4.597, 10.316, 5.548], [0.81, 0.624, 7.98], [6.348, 6.304, 8.853], [2.538, 3.14, 10.512], [4.721, 10.032, 15.505], [2.168, 0.381, 8.87], [7.698, 5.417, 8.848], [7.203, 9.107, 12.264], [2.12, 4.743, 9.89], [1.336, 4.498, 18.478], [1.719, 0.734, 16.829], [2.794, 5.883, 18.379], [1.411, 0.644, 22.175], [1.414, 10.019, 18.39], [1.515, 3.337, 16.87], [3.16, 7.042, 22.606], [3.16, 9.85, 22.547], [6.659, 9.851, 22.555], [6.662, 1.793, 22.605], [3.161, 4.6, 22.552], [6.547, 3.742, 18.881], [8.548, 3.168, 16.901], [3.145, 8.736, 18.902], [8.401, 4.647, 20.599], [5.112, 6.598, 17.872], [8.41, 7.368, 20.791], [8.41, 0.646, 22.177], [4.909, 9.895, 20.594], [4.7, 0.983, 16.288], [0.392, 4.874, 13.221], [5.042, 10.175, 18.542], [-0.29, 3.358, 19.016], [1.411, 5.894, 22.179], [9.772, 6.436, 15.061], [5.19, 6.75, 12.836], [8.4, 9.895, 20.593], [8.538, 0.581, 16.215], [6.659, 4.602, 22.56], [4.91, 4.646, 20.598], [4.912, 0.645, 22.179], [8.142, 1.566, 13.313], [4.78, 4.766, 18.53], [-0.362, 8.709, 19.003], [3.161, 1.79, 22.605], [-0.338, 3.231, 21.079], [1.507, 3.011, 13.706], [3.135, 2.108, 17.207], [1.408, 4.642, 20.597], [3.351, 0.784, 18.711], [3.163, 8.48, 21.076], [1.412, 2.116, 20.788], [4.911, 7.367, 20.794], [1.408, 9.891, 20.592], [3.184, 7.409, 17.203], [8.489, 4.376, 18.392], [-0.341, 9.85, 22.545], [-0.338, 7.042, 22.605], [4.715, 8.979, 16.825], [-0.345, 0.638, 18.373], [-0.339, 8.479, 21.075], [6.232, 3.391, 14.971], [6.661, 3.236, 21.082], [8.459, 10.141, 18.212], [6.662, 7.044, 22.608], [3.162, 3.231, 21.079], [9.166, 6.802, 12.433], [9.297, 0.497, 14.42], [-0.337, 1.791, 22.604], [8.41, 5.897, 22.182], [4.913, 2.118, 20.793], [6.257, 6.594, 15.303], [6.746, 7.457, 17.013], [4.912, 5.896, 22.183], [8.411, 2.119, 20.791], [-0.34, 4.601, 22.55], [7.792, 6.12, 17.822], [4.703, 4.922, 15.026], [3.187, 3.387, 18.949], [1.411, 7.365, 20.79], [4.453, 3.87, 16.76], [6.66, 8.485, 21.079], [8.316, 4.708, 13.263], [-0.457, 7.426, 17.695], [6.684, 8.77, 18.801], [8.729, 8.486, 16.825], [0.472, 4.895, 11.293], [-0.186, 2.097, 16.865], [7.756, 5.06, 11.302], [10.254, 8.287, 15.144], [6.698, 0.774, 18.174], [-0.2, 5.716, 18.079], [7.371, 3.156, 13.615], [8.98, 8.974, 13.755], [1.195, 8.233, 16.978], [0.689, 9.908, 14.512], [3.465, 6.38, 15.578], [6.912, 2.096, 16.535], [6.34, 7.979, 13.882]]}, "run_times": ["melt and quench of 2 cells with the learned potential PET-MAD, 64 runs (161 atoms): 2,047 to 5,762 s each on 4 vCPUs (AMD EPYC, Intel Xeon).", "r²SCAN relaxation, 128 runs (161 atoms): 95 to 1,109 s each on 16 vCPUs (AMD EPYC, Intel Xeon).", "HSE06 single point, 4 runs (161 atoms): 437 to 727 s each on 16 vCPUs (AMD EPYC, Intel Xeon)."]}